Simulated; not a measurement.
{"formula": "Tm2CdS4", "space_group": "Fd-3m", "property": "the gap in a hybrid made for molecules, with unscreened exchange at long range", "method": {"name": "a long-range corrected hybrid, starting from the crystal as relaxed in r²SCAN", "program": "dft", "settings": {"hybrid": "LC-wPBE"}, "run_in": "LC-ωPBE", "as_run": ["The DFT code calculated the crystal as relaxed in r²SCAN, with no atom moved, in LC-ωPBE, which has no exact exchange at short range and 100% at long range, on PBE."], "in_general": "CAM-B3LYP (Yanai et al., 2004) and LC-ωPBE (Vydrov and Scuseria, 2006) lack a crystal's screening. Spin–orbit coupling and zero-point motion are left out. Allowing for those, in our tests CAM-B3LYP's gaps were 1 to 3 eV too wide in semiconductors and main-group oxides, and LC-ωPBE's 4 to 5, reaching 5 and 7 with partly filled d shells. CAM-B3LYP was within about 1 eV in alkali halides and alkaline-earth fluorides. The DFT code gives the levels and the moments. Our own scripts find the band edges, taking levels between the k-mesh's points from a like hybrid of shorter range.", "caveats": ["The 4f electrons of Tm are held in the core, so these bands lack their levels, some of which may really lie inside a gap.", "Our PAW files hold the 4f electrons of Tm in the core, as those of a trivalent ion, so its 4f moments and levels are left out unless a method treats that shell by name."]}, "notes": ["The DFT code calculated the crystal as relaxed in r²SCAN, with no atom moved, in LC-ωPBE, which has no exact exchange at short range and 100% at long range, on PBE.", "The 4f electrons of Tm are held in the core, so these bands lack their levels, some of which may really lie inside a gap."], "structure": {"origin_choice": 2, "cell": {"a": 11.113}, "sites": [["Tm", "16c", 0, 0, 0], ["Cd", "8b", 0.375, 0.375, 0.375], ["S", "32e", 0.2422, 0.2422, 0.2422]], "relaxed_in": "r²SCAN", "starting_structure": "a calculated one from the Materials Project"}, "values": {"band_gap_by_LC-ωPBE_in_eV": 7.0}, "notes_on_the_results": {"notes": ["Band gap (LC-ωPBE): 7.00 eV, direct, at Γ. r²SCAN's own gap is 1.61 eV, and direct."]}, "run_times": {"this_calculation": ["LC-ωPBE single point (14 atoms, 3×3×3 k-mesh): 30 s on 16 vCPUs (AMD EPYC).", "The DFT code, double-range-separated hybrid single point with band energies (14 atoms, 3×3×3 k-mesh, bands at 1 k-point): 30 s on 16 vCPUs (AMD EPYC).", "Together these used 16 vCPU-minutes."]}}